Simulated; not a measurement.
{"formula": "LaCrS3", "space_group": "Pnma", "property": "altermagnetism and spin splitting", "method": {"name": "r²SCAN", "program": "dft", "known_error": "Its classing of a given order agreed with a second analysis for all 137 antiferromagnets in our tests, so it is as sure as the calculated order and structure."}, "notes": ["These values belong to the calculated collinear order, which may well not be the real one, and another order would have others.", "In the calculated order, spins are opposed in all of the Cr–Cr pairs at 3.38 Å and in none at 3.82 Å. The real crystal's pattern can be another.", "The remaining notes are on the crystal's structure and ground state.", "r²SCAN can choose the wrong magnetic order, or give one to a crystal that really has none."], "caution": "Some of these results are doubtful; see the notes after them.", "structure": {"cell": {"a": 7.838, "b": 3.817, "c": 13.259}, "sites": [["La", "4c", 0.0881, 0.25, 0.1705], ["Cr", "4c", 0.3454, 0.25, 0.9475], ["S", "4c", 0.198, 0.25, 0.7896], ["S", "4c", 0.3337, 0.25, 0.5043], ["S", "4c", 0.4833, 0.25, 0.1076]], "relaxed_in": "r²SCAN", "starting_structure": "a calculated one from the Materials Project"}, "values": {"is_altermagnet": false, "largest_spin_moment_within_a_sphere_μB": 2.73, "best_other_order_less_best_altermagnet_meV_per_magnetic_atom": null}, "ground_state": {"method": "r²SCAN", "program": "dft", "energy_above_hull_meV_per_atom": 0, "magnetic_order": "antiferromagnetic"}, "notes_on_the_results": {"notes": ["It isn't an altermagnet, since an inversion takes one spin's atoms to the other's, which makes the two spins' bands the same at every k-point. Of the orders that were searched, the best altermagnet lies within 1 meV per Cr of it, which is too close to rank. That compares the best order of each sort on the structure and k-points of the search's rougher runs, and so leaves out what each gains by relaxing.", "The remaining notes are on the crystal's structure and ground state.", "Without a U, the gap in r²SCAN of a compound with moments on an open d shell can be several times too narrow."]}}